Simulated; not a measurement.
{"formula": "NaLaGa4S8", "space_group": "Fddd", "property": "point defect", "of": {"defect": "Mg on Ga's site", "site": ["Ga", "32h", 0.0855, 0.3047, 0.2501]}, "method": {"name": "HSE06 supercell at one k-point, with the atoms held where r²SCAN left them after a search in PBEsol, and corrected for its size", "program": "VASP 6.6.1, with our DFT code for the band gap and the permittivities, and pydefect 0.10.1 for the correction", "known_error": "Only two deep acceptors' levels were checked, which were 0.06 and 0.13 eV deeper than measured; it binds localised holes less deeply than our study in r²SCAN, by up to 2 eV in the widest gaps."}, "notes": ["This Mg has no valence electron left to give once the defect's charge is −1, so at +1 the further holes are on the host's atoms. Only the nearest neighbours are listed, so longer bonds may be left out.", "The remaining notes are on the crystal's structure and ground state.", "The gap in r²SCAN is typically 20 to 30% too narrow, by our tests."], "caution": "Some of these results are doubtful; see the notes after them.", "structure": {"origin_choice": 2, "cell": {"a": 12.205, "b": 20.365, "c": 20.518}, "sites": [["Na", "16g", 0.125, 0.125, 0.3719], ["La", "8a", 0.125, 0.125, 0.125], ["La", "8b", 0.125, 0.125, 0.625], ["Ga", "32h", 0.0855, 0.3047, 0.2501], ["Ga", "32h", 0.1244, 0.2612, 0.7522], ["S", "32h", 0.0034, 0.3438, 0.4974], ["S", "32h", 0.0022, 0.0016, 0.0838], ["S", "32h", 0.0042, 0.0019, 0.5834], ["S", "32h", 0.0149, 0.0802, 0.751]], "relaxed_in": "r²SCAN", "starting_structure": "a calculated one from the Materials Project"}, "values": {"host_band_gap_eV": 3.22, "stable_charges": [1, -1], "further_charges_may_be_stable": true, "transition_levels": [{"charges": "+1/-1", "above_valence_band_eV": 0.45, "below_conduction_band_eV": 2.77}]}, "ground_state": {"method": "r²SCAN", "program": "our DFT code", "energy_above_hull_meV_per_atom": 0, "magnetic_order": "none"}, "notes_on_the_results": {"notes": ["Charges from +1 to −1 were calculated, in a supercell of 56 atoms whose images lie 11.9 Å apart. There, at one mean-value k-point, away from Γ, VASP relaxed ten defect structures with PBEsol, and then, with r²SCAN, the best at each charge that the defect held. A relaxation stops, often at its first step in the second functional, once it is predicted to gain under 4 meV more in the first or 8 meV in the second, and that gain is counted. One that runs out of steps may have up to 50 meV left. The size correction (after Kumagai and Oba) uses a static permittivity of 9.1 to 11.0 by axis. Of two sites it is on the one that is lowest at a charge of −1, by 0.05 eV in PBEsol. Its other charges were started only there, and on another site its levels may differ.", "VASP then ran HSE06 on three of the defect's structures and on the perfect cell, with the atoms held. Those are the states that were stable in r²SCAN or might become so, and the hybrid hasn't tested any other charge. The valence-band top is the perfect cell's highest level, moved by r²SCAN's step from its k-point to the true top, and the gap of 3.2 eV is HSE06's by our DFT code.", "As the Fermi level rises through the gap, the defect's charge goes from +1 to −1. (+1/−1) lies 0.45 eV above the valence-band top and 2.77 eV below the conduction-band bottom. It takes more than one electron at once, but there the charge 0 lies 0.09 eV higher, so near that a negative U isn't shown.", "Counting from the valence-band top, the study from r²SCAN's energies, in the same gap, has (+1/0) unsettled at 0.12 eV; (0/−1) at 0.66 eV. That study's energy at a charge of 0 isn't plain r²SCAN's, whose self-interaction tends to spread a carrier. The trapped hole's energy is taken from its orbital, as calculated in the same structure without that carrier.", "At a charge of −1, it has 4 S at 2.36 to 2.43 Å, where Ga had 4 S at 2.25 to 2.30 Å. At a charge of +1, it has 4 S at 2.39 to 2.88 Å, where Ga had 4 S at 2.25 to 2.30 Å, and two S have formed a bond of 2.12 Å.", "With self-interaction taken out, the study in r²SCAN traps a hole 0.66 eV from the valence-band top, at a charge of 0. Methods can differ by half an eV or more on such a carrier, even on one structure.", "Much of the conduction-band bottom lies on La, whose 4f levels r²SCAN misplaces, so the defect's levels are less sure than usual.", "HSE06 often makes so wide a gap too narrow, by a few tenths of an eV or, in the widest, by over 2 eV, so levels may lie further from one edge or both than is given, and one just inside the true gap may be missed."]}, "run_times": {"this_property": ["Our DFT code, r²SCAN single point (56 atoms, 2×2×2 k-mesh): 27 s on 4 vCPUs (AMD EPYC).", "Our DFT code, HSE06 single point (56 atoms, 4 k-points): 2.7 min on 32 vCPUs (Intel Xeon).", "Our DFT code, r²SCAN single point with band energies (56 atoms, 3×3×3 k-mesh, bands at 4 k-points): 14 s on 16 vCPUs (AMD EPYC).", "Our DFT code, r²SCAN DFPT Γ-point phonons, permittivity and Born charges with their ground state (56 atoms, 16 k-points, further k-points of its own for the field's response): 8.1 min on 16 vCPUs (AMD EPYC).", "pydefect, finite-size charge corrections, 19 runs: 1 to 3 s each on 4 vCPUs (AMD EPYC), summing to 35 s.", "Its runs, timed or not, include those on the perfect crystal, and the semilocal search for the defect's structures."]}}